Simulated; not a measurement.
{"film": "amorphous InGaZnO₄ of low density (5.53 g/cm³)", "defect": "one added H", "series": "Added H atoms in amorphous InGaZnO₄ of low density (5.53 g/cm³), from site to site", "method": "Plane-wave PAW DFT in our DFT code, at the one k-point (¼, ¼, ¼) and at the film's own fixed lattice. r²SCAN found the structures, with the middle of a smooth cutoff at 330 eV in the searches and then at 540 eV. HSE06, DD-PBE0 and HISS are single points at those structures, at 510 eV. DD-PBE0 has 1/ε∞ = 0.292 of exact exchange, by the film's calculated ε∞, and HISS is a double range-separated hybrid. An even number of electrons was relaxed without spin, and then tested for a lower magnetic state in r²SCAN, but in the hybrids only at saddles with a narrow gap. \"HSE06, relaxed\" is no single point, but has each structure converged again in HSE06. At each charge DFT relaxed starting structures about the site, and for a full shell that stayed there a learned potential proposed more. The lowest form at the site was taken, which needn't be the lowest in the cell. Where hops were searched, it then settled, step by step, into any lower minimum that it reaches with its electrons kept, either over less than 0.2 eV or, if that minimum is no hop away, by a way no higher than its lowest hop. Values are for the settled form unless they say otherwise. H was searched throughout one sphere, of radius 3.5 Å about an O, so its forms lie at different places. At +1 it's a hydroxyl. At −1 it was searched as H⁻ on metal, and separately as a hydroxyl beside two electrons that metals trap within 4.2 Å of the H, and a level takes the lower of those in each method unless it says otherwise. That second search mostly began by drawing two metals together as the O between them made way. It had no learned potential, hops or settling, so how fast its form arises is unknown, and charge 0 wasn't started from it. A formation energy has the Fermi level at the conduction edge, counts O from ½O₂ and H from ½H₂ at rest, and has Kumagai and Oba's correction for a charge's images. A level (q/q′) is the Fermi level at which those charges tie. Levels are counted from the same method's conduction edge in the perfect cell, with its atoms at rest, so a negative one is in the gap and a positive one in the band. That edge is at Γ, from a 2×2×2 mesh. Electrons that spread over more than a quarter of the atoms are the band's, and give no value. Atoms' shares and charges, lengths and harmonic wavenumbers are r²SCAN's. A free energy adds the ideal gas and three modes for each atom that comes or goes, and no other change in the film's vibrations or edges. To see whether the glass itself had relaxed, each full shell's form was undone, with any missing O put back in the best of up to 25 holes. A form one hop away wasn't, and may include such a gain. It's the end of one of the lowest few hops, and others may end lower. In, Ga and Zn count as bonded to O within 2.65, 2.35 and 2.5 Å, and to H within 2.45, 2.2 and 2.25. A bond to O is broken or made if it passes that by 0.15 Å on both sides. Coordinates are in Å from the O, the vacant site, the H or the middle of two H.", "film's_making": "The film is modelled by 8 cubic, periodic and stoichiometric cells of 168 atoms, with no surface and no hydrogen of their own. A learned potential cooled each from a melt, at 10 K/ps from 1,900 to 700 K, in a swollen box that it then released, which left it less dense, with wider voids. r²SCAN relaxed the cells to zero pressure, though a cube keeps a shear stress of about 1 GPa, and aged them: it put a vacancy (neutral, and +2) or a proton at each O, or a hydride beside each metal atom, relaxed, undid that and relaxed again, and kept any form that was over 0.04 eV lower with no O–O or metal–metal bond. A wider search can still find lower ones. A sputtered or ALD film isn't made so, and its structure may differ.", "known_errors": "At 34 sites r²SCAN's search was repeated with twice the effort and another seed. Of their 60 forms, 49 kept their energy within 0.05 eV. Seven came out lower, by up to 0.4 eV (about 30% of r²SCAN's gap), and four higher, by up to 0.75. Forms in five compositions were relaxed again in cells eight times as large, in r²SCAN at the lower cutoff and with no new search. Some bare vacancies then gave their electrons to the band, and fell by 0.4 to 1.5 eV (30% of r²SCAN's gap or more), so the small cell can hold forms that a film wouldn't. They were all three neutral ones whose filled level lay within 0.3 eV of the conduction edge, three of 13 from there to 0.7, and seven of nine at +1 within 0.6, but none of 13 deeper forms. With electrons kept at the defect, 39 levels moved by 0.05 eV (root mean square; 4% of that gap), and 81 formation energies by 0.06, but 20 others, in which more than five atoms move over 0.5 Å, by 0.18 (15%). At the same structures, 16 r²SCAN levels differed in VASP by 0.04 eV, and 40 formation energies by 0.07 (root mean squares; 3 and 5% of the gap). From each method's conduction edge, 29 levels lay on average 0.57 eV higher in r²SCAN than in the RPA with G₀W₀'s edge, and 0.40 higher in HSE06 (19 and 14% of G₀W₀'s gap). DD-PBE0's and HISS's differed from the RPA's by 2 and 5% of it (root mean squares), though their gaps are 17% wider. Those tests were made before the hydroxyl was searched at −1. With about twice the starts its energy stayed within 0.05 eV at 17 of 24 sites, fell at six, by up to 0.3 eV (about 25% of r²SCAN's gap), and rose at one, by 0.4. A site then also starts from the whole cell's other minima, which lowered about one in eight, by a median of 0.3 eV and up to 1.2. Others may be missed by as much. In cells eight times as large, 20 forms with two electrons trapped beside one H were relaxed again too. Five of the nine whose filled level lay over r²SCAN's conduction edge or within 0.3 eV of it gave them to the band, but none of 11 deeper ones. With their electrons kept, their levels moved by 0.05 eV (root mean square; 3% of r²SCAN's gap). With the hydroxyl, 13 r²SCAN levels differed in VASP by 0.02 eV (2% of the gap), and 11 lay on average 0.57 eV over the RPA's, HSE06's 0.36 over, DD-PBE0's 0.04 under and HISS's 0.06 over (19, 12, 1 and 2% of G₀W₀'s gap). The correction for images puts its whole charge at the H, which by a model of two point charges lowers its level by about 0.02 eV.", "lab_check": "We found no measured thermodynamic level or formation energy of this defect in an amorphous film, so those and their trends with composition are unchecked. r²SCAN and HSE06 make H a shallow donor in crystalline ZnO, In₂O₃ and β-Ga₂O₃, as H or muonium is observed to be, while DD-PBE0 and HISS put its (+1/−1) level 0.3 eV under β-Ga₂O₃'s conduction edge. In dense amorphous InGaZnO₄ each method makes the lowest H⁺ stabler than the lowest H⁻ up to the conduction edge, in all eight cells, and in HSE06 no neutral atom was stable at any of 58 sites, as measured carriers and muons imply. A hydroxyl beside two trapped electrons, which was searched after that check, is stabler than the cell's lowest H⁺ at the edge in one of them in DD-PBE0 and HISS, and in none in r²SCAN or HSE06. With no bar set, H⁻'s filled level there (at the 50 or so sites where it stood out from the valence band) was on average 27% shallower in HSE06 than a measured state that grows with H but may be OH's, and 3 to 6% deeper in HISS and DD-PBE0. Five of hydrogen's harmonic wavenumbers in crystalline ZnO and In₂O₃ were 5.3% from measured ones in r²SCAN (root mean square, with the stretches' anharmonicity taken out), which just misses our bar of 5%. HSE06's gap of amorphous InGaZnO₄ is 21% under measured ones, and DD-PBE0's and HISS's are 8 to 9% over.", "cell": {"atoms": "In24 Ga24 Zn24 O96", "side_Å": 13.16, "film's_density_g/cm³": 5.53}, "site": "cell 4, site 130, an O that was chosen at random, apart from its cell's others", "cell's_gap_eV": {"r²SCAN": 1.46, "HSE06": 2.6, "DD-PBE0": 3.71, "HISS": 3.5, "HSE06, relaxed": 2.68}, "calculated_static_permittivity_in_the_correction": 11.0, "charges": [{"charge": "+1", "starting_structures": "55, of which 12 went to another place or bonding", "hydrogen_is": "a hydroxyl", "hydrogen": [{"nearest_O_Å": 0.968, "next_O_Å": 2.4, "between_those_O_Å": 2.81, "nearest_O's_metals": "In at 2.09 Å (5 O), In at 2.18 Å (5 O)", "Bader_charge_e": 0.58}], "from_the_chosen_site_Å": 5.05, "film's_change": {"furthest_move": "O by 0.61 Å", "move_over_0.5_Å": "1 O"}, "atoms_within_3.5_Å_xyz": "H 0.00 0.00 0.00; O -0.58 0.53 0.57; O -1.29 -0.46 -1.97; In -2.51 0.04 -0.34; O 0.42 -2.55 -0.20; In 0.34 2.32 1.14; O -2.10 -1.98 0.02; Ga -0.90 -2.26 -1.57; In -0.77 -2.72 1.56; O 1.30 -1.77 2.44; O 0.83 1.41 2.98; In 2.35 -2.46 0.63; O 2.27 2.60 0.46", "H's_wavenumbers_cm⁻¹": [3706, 976, 523], "formation_energy_eV": {"r²SCAN": -0.96, "HSE06": -0.78, "DD-PBE0": -0.35, "HISS": -0.51, "HSE06, relaxed": -0.76}, "of_which_the_images'_correction_in_r²SCAN_eV": 0.12, "to_add_for_a_free_energy_eV": {"for its H, against 0.05 bar of H₂": {"100 °C": 0.44}}}, {"charge": "0", "searched_without": "any start from the hydroxyl beside trapped electrons, which with one electron may be a form too, and the lowest", "starting_structures": "2, of which 2 gave electrons to the conduction band", "no_form": "r²SCAN found none here, and the hybrids weren't tried."}, {"charge": "−1", "searched_as": "H⁻ on metal", "starting_structures": "45, of which 16 went to another place or bonding and 6 gave electrons to the conduction band", "hydrogen_is": "H on metal", "hydrogen": [{"nearest_O_Å": 2.28, "its_metals": "Ga at 1.56 Å (3 O)", "Bader_charge_e": -0.44}], "from_the_chosen_site_Å": 2.63, "film's_change": {"furthest_move": "O by 0.67 Å", "move_over_0.5_Å": "3 O and 1 Zn", "bonds_broken": "1 Ga–O and 1 Zn–O", "bonds_made": "1 In–O"}, "atoms_within_3.5_Å_xyz": "H 0.00 0.00 0.00; Ga -0.95 -1.16 0.44; O 1.82 1.35 -0.24; O 0.78 0.28 2.28; In 1.28 -1.06 -1.81; O -0.79 -1.97 -1.33; In 0.03 2.16 -1.32; Zn 1.61 -1.33 1.59; Ga 1.20 1.85 1.45; O -2.08 1.16 -1.19; O 0.18 0.47 -2.66; O -0.02 -2.43 1.41; Zn -1.63 -0.35 -2.33; O -2.63 -0.72 0.90; O -0.13 2.87 0.69; O 2.35 -1.89 -0.21", "H's_wavenumbers_cm⁻¹": [1954, 867, 625], "highest_filled_Kohn–Sham_level_with_over_8%_on_H,_where_near_or_over_the_valence_edge_eV": {"r²SCAN": -1.27, "HSE06": -2.26, "DD-PBE0": -3.34, "HISS": -3.11, "HSE06, relaxed": -2.3}, "formation_energy_eV": {"r²SCAN": 1.38, "HSE06": 1.23, "DD-PBE0": 0.77, "HISS": 0.92, "HSE06, relaxed": 1.19}, "of_which_the_images'_correction_in_r²SCAN_eV": 0.13, "to_add_for_a_free_energy_eV": {"for its H, against 0.05 bar of H₂": {"100 °C": 0.33}}}, {"charge": "−1", "searched_as": "a hydroxyl beside two trapped electrons", "starting_structures": "103, of which 49 gave electrons to the conduction band, 13 went to another place or bonding and 4 trapped their charge elsewhere in the film", "hydrogen_is": "a hydroxyl", "hydrogen": [{"nearest_O_Å": 0.973, "next_O_Å": 1.94, "between_those_O_Å": 2.87, "nearest_O's_metals": "Ga at 1.91 Å (5 O), In at 2.18 Å (5 O)", "Bader_charge_e": 0.59}], "trapped_electrons": {"of_the_highest_filled_level": "In with 4 O has 20% (and gains 0.70 e), In with 5 O has 8% (and gains 0.22 e), In with 5 O has 5% (and gains 0.13 e)", "closest_of_those_metals": "In–In at 3.03 Å, against 3.23 in the perfect film"}, "from_the_chosen_site_Å": 3.38, "film's_change": {"furthest_move": "O by 3.51 Å", "move_over_0.5_Å": "2 O and 1 Zn", "bonds_broken": "3 In–O and 2 Zn–O", "bonds_made": "1 Ga–O and 1 Zn–O"}, "atoms_within_3.5_Å_xyz": "H 0.00 0.00 0.00; O -0.66 0.61 -0.37; O 1.49 -1.24 0.01; Ga 0.32 1.96 -1.31; O 1.84 0.94 -1.64; In -1.66 2.00 0.98; In 0.27 -2.73 0.58; Ga 2.07 -0.87 -1.77; Zn 2.53 -0.37 1.34; O 0.12 3.06 0.37; O -0.76 -2.00 2.31; O 1.94 1.22 2.32; O -1.72 -2.93 -0.25; O -3.07 0.60 1.43", "H's_wavenumbers_cm⁻¹": [3565, 927, 695], "trapped_electrons'_Kohn–Sham_level_eV": {"r²SCAN": -0.25, "HSE06": -0.75, "DD-PBE0": -1.67, "HISS": -1.14, "HSE06, relaxed": -0.9}, "formation_energy_eV": {"r²SCAN": 0.73, "HSE06": 0.46, "DD-PBE0": 0.08, "HISS": 0.49, "HSE06, relaxed": 0.42}, "of_which_the_images'_correction_in_r²SCAN_eV": 0.09, "to_add_for_a_free_energy_eV": {"for its H, against 0.05 bar of H₂": {"100 °C": 0.44}}, "relaxed_at_+1,_in_r²SCAN_at_the_lower_cutoff": {"over_the_form_given_at_+1_eV": 0.43, "film's_furthest_atom_from_its_first_place_Å": 2.59}}], "level_(+1/−1)_from_the_conduction_edge_eV": {"r²SCAN": 0.84, "HSE06": 0.62, "DD-PBE0": 0.21, "HISS": 0.5, "HSE06, relaxed": 0.59}, "that_level_with_each_form_at_−1_eV": {"searched as H⁻ on metal": {"r²SCAN": 1.17, "HSE06": 1.01, "DD-PBE0": 0.56, "HISS": 0.71, "HSE06, relaxed": 0.97}, "searched as a hydroxyl beside two trapped electrons": {"r²SCAN": 0.84, "HSE06": 0.62, "DD-PBE0": 0.21, "HISS": 0.5, "HSE06, relaxed": 0.59}}, "stable_charge_at_the_conduction_edge,_before_any_hop": {"r²SCAN": "+1", "HSE06": "+1", "DD-PBE0": "+1", "HISS": "+1", "HSE06, relaxed": "+1"}, "those_methods_agree_on_it": true, "notes": ["At charge +1, it settled outside the places or the bonding that were searched, and the values are for where it went.", "In the second form at −1, in r²SCAN, the highest filled level lies over the conduction edge or within 0.3 eV of it, so in a larger cell the band may take its electrons.", "In the second form at −1, the film doesn't go back once the defect is undone, but in r²SCAN stays 0.84 eV over where it began."], "note_on_the_runs": "A run of rough relaxations has up to four, with the time of all and the steps of the longest.", "run_times": ["rough r²SCAN relaxations of a search, in our DFT code, 30 runs (168 to 169 atoms): 55 to 657 s each on 8 vCPUs (AMD EPYC).", "relaxations with a learned potential, and not DFT, 2 runs (169 atoms): 4 to 5 s each on one shared H100.", "rough r²SCAN relaxations of a search, in our DFT code, 30 runs (168 to 169 atoms): 133 to 2,385 s each on 4 vCPUs (AMD EPYC, Intel Xeon).", "r²SCAN relaxation and single point, in our DFT code, 5 runs (168 to 169 atoms): 173 to 312 s each on 8 vCPUs (AMD EPYC).", "single points in HSE06, DD-PBE0, HISS, with the search for lower states, in our DFT code, 2 runs (169 atoms): 42 to 50 s each on one H100.", "HSE06 relaxation and single point, in our DFT code, 2 runs (169 atoms): 28 to 32 s each on one H100.", "r²SCAN force constants by finite differences, in our DFT code, 3 runs (169 atoms): 282 to 631 s each on 8 vCPUs (AMD EPYC, Intel Xeon).", "single points in HSE06, DD-PBE0, HISS, with the search for lower states, in our DFT code, 2 runs (168 to 169 atoms): 41 to 48 s each on one H200.", "HSE06 relaxation and single point, in our DFT code, 2 runs (168 to 169 atoms): 21 to 26 s each on one H200.", "the molecule H₂ in each method, in our DFT code (2 atoms): 53 s on one H200.", "single points in r²SCAN, HSE06, DD-PBE0, HISS, with the search for lower states, in our DFT code (168 atoms): 142 s on one H200.", "single points in HSE06, with the search for lower states, in our DFT code (168 atoms): 42 s on one H200."]}